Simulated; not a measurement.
{"reaction": "[Pb(H₂O)₆]²⁺ + C₁₀H₁₂N₂O₈⁴⁻ ⇌ [Pb(C₁₀H₁₂N₂O₈)]²⁻ + 6 H₂O", "what": "Binding of C₁₀H₁₂N₂O₈⁴⁻, to give Pb(II) with 1 × ethylenediaminetetraacetate, at a net charge of −2", "ligand": {"name": "ethylenediaminetetraacetate", "as_a_neutral_molecule": "C₁₀H₁₆N₂O₈", "SMILES_without_its_movable_protons,_and_with_its_donors_numbered": "[O-:3]C(=[O:7])C[N:1](CC([O-:4])=[O:8])CC[N:2](CC([O-:5])=[O:9])CC([O-:6])=[O:10]"}, "about": "An equilibrium in water at 25 °C and infinite dilution, of the sort that decides what wet etches, cleans and polishes dissolve and keep in solution. A complex here has one central atom, and is given in its lowest form found, with whatever number of bound waters that has. Ions and ligands are crossed to fill series, so many of these species would really precipitate, polymerise or react further, or form too slowly to be seen, and none of that is considered.", "series": ["Binding of C₁₀H₁₂N₂O₈⁴⁻, to give M(II) with 1 × ethylenediaminetetraacetate, at a net charge of −2", "Binding of L, with a charge of −4, to give Pb(II) with 1 × L, at a net charge of −2", "Binding of C₁₀H₁₂N₂O₈⁴⁻, to give Pb(II) with n × ethylenediaminetetraacetate, at a net charge of +2 − 4n"], "method": {"solvent": "There are two models of the water, both inside a continuum. The fuller one gives each solute 12 explicit outer waters, beyond any that are bound to its centre. The other has no outer waters. The continuum has no hydrogen bonds, and hydrates small or highly charged ions too weakly, so without outer waters a reaction that neutralises charge is often too favourable by many powers of ten.", "structures": "The learned potential OrbMol-v2, with a cheap continuum and corrections from DFT, searched the number of bound waters, the donors, the protons' places, the shape and the conformation. The lowest forms were then relaxed in B3LYP-D4 by PySCF, in C-PCM water with SMD's radii, with def2-SVP on H to F, def2-TZVP on heavier atoms (less the main groups' f functions), and diffuse functions on N, chalcogens and halogens. They were ranked by their free energy in ωB97M-V, the main method, less 8 kJ/mol for each bound water, which is our estimate of its gain from outer waters. The lowest was given outer waters, as were any close second and any likely form with one or two more bound waters, which may last only among outer ones. The lowest of those was then taken, by that method and the potential's vibrations, or by DFT's own where those were in doubt. It's used in every method. The model with no outer waters uses the form from which that cluster was begun, which needn't be its own lowest. Except under its clusters, a species is described below as it is with no outer waters.", "outer_waters": "The learned potential searched about 250 arrangements of the outer waters on that form, and B3LYP-D4 relaxed the whole of the likeliest cluster in which the solute keeps its protons and ligands. Its vibrations are from one-sided differences of DFT's forces, less the potential's estimate of their anharmonic error. A solute X has the chemical potential of X(H₂O)₁₂, less that of (H₂O)₁₂ at a twelfth of the liquid's concentration. One minimum so stands for the liquid's many arrangements. Bound waters may come off as it relaxes, which leaves more than 12 outer ones, and those further ones are subtracted at water's own chemical potential. The solute's conformation isn't searched again among the waters, so it may keep an inner hydrogen bond that they would really open. A free ligand, or an ion with only water's ligands, usually has the mean of two or three independent searches. Any CCSD(T) value with outer waters is ωB97M-V's, plus what CCSD(T) changes in the reaction without them, in which each proton is for this counted as H₃O⁺ less H₂O. There is none if a species has another form among the waters.", "free_energies": "All methods share the terms for nuclear motion: a rigid rotor with B3LYP-D4's unscaled harmonic vibrations, from differences of its forces, with Grimme's free-rotor entropy for modes under about 100 cm⁻¹. Small imaginary wavenumbers, which waters' nearly free turns often give, count as real. The terms include the spin's multiplicity and the symmetry number, which for a complex and its clusters is that of its donors on the nearest ideal polyhedron, halved if it's chiral and its ligand isn't. A linear complex has the whole molecule's, if that is larger. Other forms, conformers and orbital degeneracy aren't counted. Solutes are at 1 mol/L, and water is the pure liquid.", "energies": "Final energies are single points by PySCF, in the def2-TZVPD basis with density fitting, in SMD's continuum of water at 25 °C, with SMD18's radii for Br and I and at least 2 Å for each metal. Elements past Kr have def2's scalar-relativistic core potentials, and there is no other relativity, no spin–orbit coupling and no counterpoise correction. The second continuum is C-PCM, with 1.2 times the van der Waals radii (1.32 Å for H, and at least 2.4 Å for metals) and no surface tensions. The values in a vacuum are on the same structures. There most ions with two or more negative charges don't bind their last electrons, which only the basis holds in.", "water": "With outer waters, a water molecule's chemical potential is the step from (H₂O)₁₂ to (H₂O)₁₃, by the means of about 16 searches of each. Without them, it's that of one molecule in the continuum, at 55.34 mol/L.", "properties": "Charges, spins and Wiberg's bond orders are of ωB97M-V's orbitals in SMD, in intrinsic atomic orbitals that are built on the free atoms' Hartree–Fock orbitals. The frontier levels are that calculation's too, where the lowest empty one is often a diffuse state, and the dipole is about the centre of mass.", "tests": "Of 464 species that were searched again with twice the starts, 13 came out over 14 kJ/mol lower with outer waters, which is 2.5 powers of ten in a constant, and 13 as much higher. The largest fall was 25 kJ/mol. Of 925 searches of outer waters on ions that had several, 1 ended over 25 kJ/mol above their middle one, or the lower of two. Such a stray is left out, but wouldn't be noticed in a complex with a ligand, which nearly always has only one. In 189 reactions with no outer waters, ωB97M-V/def2-QZVPPD was 2.9 kJ/mol from the main method on average (4.2% of their free energies' mean size). In 189 reactions with no outer waters, ωB97M-V by Psi4 was 0.9 kJ/mol from the main method on average (1.3% of their free energies' mean size).", "runs": "The runs below include those on rival forms, whose warnings needn't apply to the forms that are used."}, "results": [{"model": "with 12 outer waters", "equation": "[Pb(H₂O)₆]²⁺ + C₁₀H₁₂N₂O₈⁴⁻ ⇌ [Pb(C₁₀H₁₂N₂O₈)]²⁻ + 6 H₂O", "known_error": "Against 553 binding constants that were measured, or follow from measured constants, ωB97M-V's values with 12 outer waters were 2.5 powers of ten off on average (50% of their mean size), with a mean error of +1.8. The other methods' average misses were: PBE0-D3(BJ) 3.3, r²SCAN-D4 2.9, CCSD(T) 2.5 (on 131). Between like-charged cases that differ only in the ion or the ligand, the 2741 changes were off by 67% of their measured mean size, and 92% of the 1754 of a power of ten or more had the right sign. Within one oxidation state, the 2708 changes were off by 67% of their measured mean size, and 92% of the 1736 of a power of ten or more had the right sign. The check of ωB97M-V, whose marks were 2 powers of ten, 50% and 85%, was missed. For the 80 with a ligand that we class, like this one, as binding by three or more donors, the mean error was +6.2, with a standard deviation of 4.0. For the 20 with this case's charges, the mean error was +9.3, with a standard deviation of 4.6. For the 24 with this ion, the mean error was +0.6, with a standard deviation of 2.6. For the 21 with this ligand, the mean error was +11.7, with a standard deviation of 2.4.", "scatter": "Independent searches of one solute's outer waters scatter by about 6 kJ/mol, which here is a standard deviation of about 1.4 in the value.", "log₁₀ K of binding": {"ωB97M-V": 30.4, "PBE0-D3(BJ)": 30.2, "r²SCAN-D4": 31.9}, "agreement": "The 3 methods agree in sign, and span 1.7, or 6% of ωB97M-V's value. They share the structures and the model of the water, whose errors aren't in that spread."}, {"model": "with no outer waters", "equation": "[Pb(H₂O)₆]²⁺ + C₁₀H₁₂N₂O₈⁴⁻ ⇌ [Pb(C₁₀H₁₂N₂O₈)]²⁻ + 6 H₂O", "known_error": "Against 553 binding constants that were measured, or follow from measured constants, ωB97M-V's values with no outer waters were 9.3 powers of ten off on average (185% of their mean size), with a mean error of +9.3. The other methods' average misses were: PBE0-D3(BJ) 10.0, r²SCAN-D4 10.1, LC-ωPBE-D3(BJ) 10.4, CCSD(T) 9.1 (on 188). Between like-charged cases that differ only in the ion or the ligand, the 2741 changes were off by 121% of their measured mean size, and 93% of the 1754 of a power of ten or more had the right sign. Within one oxidation state, the 2708 changes were off by 120% of their measured mean size, and 93% of the 1736 of a power of ten or more had the right sign. The check of ωB97M-V, whose marks were 2 powers of ten, 50% and 85%, was missed. For the 80 with a ligand that we class, like this one, as binding by three or more donors, the mean error was +16.8, with a standard deviation of 9.9. For the 20 with this case's charges, the mean error was +22.1, with a standard deviation of 4.2. For the 24 with this ion, the mean error was +7.2, with a standard deviation of 5.2. For the 21 with this ligand, the mean error was +27.0, with a standard deviation of 9.8.", "log₁₀ K of binding": {"ωB97M-V": 40.1, "PBE0-D3(BJ)": 41.1, "r²SCAN-D4": 40.3, "LC-ωPBE-D3(BJ)": 43.3}, "agreement": "The 4 methods agree in sign, and span 3.2, or 8% of ωB97M-V's value. They share the structures and the model of the water, whose errors aren't in that spread.", "in_another_continuum": {"ωB97M-V in C-PCM": 55.1}}], "free_energy's_parts_kJ_per_mol": {"ωB97M-V energy in a vacuum": -2525.8, "ωB97M-V SMD solvation": 2379.0, "B3LYP-D4 nuclear motion, with spin and symmetry": -82.2, "total with no outer waters": -229.0, "ωB97M-V change to the model with outer waters": 55.7, "total with 12 outer waters": -173.3}, "species": [{"species": "[Pb(H₂O)₆]²⁺", "spin": "singlet", "coordination_number": 6, "shape": "distorted pentagonal pyramidal", "bonds_to_the_centre": [{"donor": "H₂O", "B3LYP-D4_lengths_Å": [2.496, 2.624, 2.641, 2.651, 2.682, 2.748], "ωB97M-V_bond_orders": [0.26, 0.2, 0.2, 0.19, 0.18, 0.15]}], "ωB97M-V_charges_e": {"Pb": 1.35, "H₂O, on average": 0.11}, "most_positive_proton": {"on": "O", "ωB97M-V_charge_e": 0.43, "B3LYP-D4_bond_length_Å": 0.972}, "ωB97M-V_levels_eV": {"highest filled": -10.929, "lowest empty": 0.47}, "ωB97M-V_dipole_D": 7.43, "ωB97M-V_SMD_solvation_energy_kJ_per_mol": -942.1, "B3LYP-D4_zero_point_energy_kJ_per_mol": 370.8, "symmetry_number": 5, "searched": {"relaxations by the learned potential": 264, "constitutions ranked by DFT": 13, "forms that DFT began to relax": 8}, "other_forms": [{"form": "[Pb(H₂O)₅]²⁺", "spin": "singlet", "shape": "square pyramidal", "donors": {"H₂O": 5}, "free_energy_above_it_with_no_outer_waters_kJ_per_mol": {"ωB97M-V": -4.6, "PBE0-D3(BJ)": -6.3, "r²SCAN-D4": -2.1, "LC-ωPBE-D3(BJ)": -7.9}}, {"form": "[Pb(H₂O)₄]²⁺", "spin": "singlet", "shape": "seesaw", "donors": {"H₂O": 4}, "free_energy_above_it_with_no_outer_waters_kJ_per_mol": {"ωB97M-V": -4.3, "PBE0-D3(BJ)": -5.6, "r²SCAN-D4": 0.9, "LC-ωPBE-D3(BJ)": -10.1}}, {"form": "[Pb(H₂O)₃]²⁺", "spin": "singlet", "shape": "trigonal pyramidal", "donors": {"H₂O": 3}, "free_energy_above_it_with_no_outer_waters_kJ_per_mol": {"ωB97M-V": -1.7, "PBE0-D3(BJ)": -2.8, "r²SCAN-D4": 7.3, "LC-ωPBE-D3(BJ)": -9.8}}], "forms_compared_with_outer_waters": {"about": "Each is from its own search, and as DFT left it. Their free energies are by ωB97M-V and the learned potential's vibrations, and are unsure by about 10 kJ/mol. ", "forms": [{"form": "[Pb(H₂O)₆]²⁺", "spin": "singlet", "shape": "pentagonal pyramidal", "donors": {"H₂O": 6}, "free_energy_kJ_per_mol": 0}, {"form": "[Pb(H₂O)₅]²⁺", "spin": "singlet", "shape": "square pyramidal", "donors": {"H₂O": 5}, "free_energy_kJ_per_mol": 2}, {"form": "[Pb(H₂O)₇]²⁺", "spin": "singlet", "shape": "pentagonal bipyramidal", "donors": {"H₂O": 7}, "free_energy_kJ_per_mol": 9}]}, "its_clusters_with_outer_waters": [{"hydrogen_bonds_given_to_the_outer_waters": 11, "hydrogen_bonds_taken_from_them": 6, "ωB97M-V_charge_on_them_e": 0.38, "B3LYP-D4_bonds_to_the_centre_Å": {"H₂O": [2.484, 2.65, 2.679, 2.708, 2.711, 2.745]}, "ωB97M-V_chemical_potential_less_that_with_no_outer_waters_kJ_per_mol": 3.3}, {"its_form_in_this_cluster": {"form": "[Pb(H₂O)₅]²⁺", "spin": "singlet", "shape": "square pyramidal", "donors": {"H₂O": 5}}, "hydrogen_bonds_given_to_the_outer_waters": 10, "hydrogen_bonds_taken_from_them": 4, "ωB97M-V_charge_on_them_e": 0.47, "B3LYP-D4_bonds_to_the_centre_Å": {"H₂O": [2.477, 2.546, 2.612, 2.627, 2.678]}, "ωB97M-V_chemical_potential_less_that_with_no_outer_waters_kJ_per_mol": 5.2}]}, {"species": "C₁₀H₁₂N₂O₈⁴⁻", "spin": "singlet", "ωB97M-V_most_negative_donor's_charge_e": -0.8, "ωB97M-V_levels_eV": {"highest filled": -7.867, "lowest empty": 1.064}, "ωB97M-V_dipole_D": 9.21, "ωB97M-V_SMD_solvation_energy_kJ_per_mol": -2376.1, "B3LYP-D4_zero_point_energy_kJ_per_mol": 605.6, "symmetry_number": 1, "searched": {"relaxations by the learned potential": 352, "constitutions ranked by DFT": 1, "forms that DFT began to relax": 5}, "its_clusters_with_outer_waters": [{"hydrogen_bonds_given_to_the_outer_waters": 0, "hydrogen_bonds_taken_from_them": 13, "ωB97M-V_charge_on_them_e": -1.1, "ωB97M-V_chemical_potential_less_that_with_no_outer_waters_kJ_per_mol": -44.9}, {"hydrogen_bonds_given_to_the_outer_waters": 0, "hydrogen_bonds_taken_from_them": 13, "ωB97M-V_charge_on_them_e": -1.1, "ωB97M-V_chemical_potential_less_that_with_no_outer_waters_kJ_per_mol": -43.7}, {"hydrogen_bonds_given_to_the_outer_waters": 0, "hydrogen_bonds_taken_from_them": 13, "ωB97M-V_charge_on_them_e": -1.13, "ωB97M-V_chemical_potential_less_that_with_no_outer_waters_kJ_per_mol": -47.0}]}, {"species": "[Pb(C₁₀H₁₂N₂O₈)]²⁻", "spin": "singlet", "coordination_number": 6, "shape": "irregular, and nearest to trigonal prismatic", "opposite_each_other": ["carboxyl O of C₁₀H₁₂N₂O₈ and carboxyl O of C₁₀H₁₂N₂O₈"], "bonds_to_the_centre": [{"donor": "carboxyl O of C₁₀H₁₂N₂O₈", "B3LYP-D4_lengths_Å": [2.555, 2.561, 2.663, 2.668], "ωB97M-V_bond_orders": [0.24, 0.23, 0.19, 0.18]}, {"donor": "amine N of C₁₀H₁₂N₂O₈", "B3LYP-D4_lengths_Å": [2.612, 2.612], "ωB97M-V_bond_orders": [0.26, 0.26]}], "ωB97M-V_charges_e": {"Pb": 1.11, "C₁₀H₁₂N₂O₈": -3.11}, "ωB97M-V_levels_eV": {"highest filled": -8.788, "lowest empty": 0.842}, "ωB97M-V_dipole_D": 6.79, "ωB97M-V_SMD_solvation_energy_kJ_per_mol": -754.5, "B3LYP-D4_zero_point_energy_kJ_per_mol": 617.8, "symmetry_number": 2, "searched": {"relaxations by the learned potential": 396, "constitutions ranked by DFT": 32, "forms that DFT began to relax": 9}, "B3LYP-D4_harmonic_wavenumbers_cm⁻¹": "30 46 55 58 68 81 83 94 99 112 121 130 141 155 192 200 233 246 276 330 348 349 351 419 423 438 498 528 542 581 597 601 629 652 710 717 734 737 840 866 924 929 932 935 977 981 994 1015 1018 1053 1076 1122 1136 1147 1203 1270 1272 1282 1286 1305 1311 1352 1353 1358 1360 1390 1410 1412 1417 1421 1432 1442 1447 1451 1456 1458 1470 1582 1584 1588 1595 3021 3028 3028 3030 3031 3032 3100 3102 3109 3111 3115 3127", "B3LYP-D4_atoms_Å": "Pb 0.000 0.000 0.000; O 1.003 0.566 2.407; C 0.665 -0.193 3.362; O 0.795 0.077 4.581; C -0.002 -1.534 3.022; N 0.240 -2.007 1.654; C 1.618 -2.493 1.505; C 2.081 -2.616 0.047; O 1.498 -1.899 -0.824; O 3.038 -3.389 -0.186; C -0.721 -3.058 1.262; C -2.091 -2.505 0.906; N -2.061 -1.586 -0.250; C -1.954 -2.317 -1.519; C -1.502 -1.464 -2.713; O -0.901 -0.375 -2.478; O -1.729 -1.933 -3.855; C -3.245 -0.717 -0.245; C -3.219 0.365 0.843; O -4.318 0.853 1.191; O -2.088 0.728 1.292; H 0.316 -2.291 3.761; H -1.082 -1.380 3.164; H 1.750 -3.465 2.011; H 2.305 -1.781 1.987; H -0.833 -3.794 2.078; H -0.303 -3.600 0.404; H -2.776 -3.348 0.703; H -2.509 -1.962 1.764; H -2.911 -2.809 -1.770; H -1.203 -3.113 -1.413; H -4.170 -1.312 -0.144; H -3.306 -0.186 -1.207", "its_clusters_with_outer_waters": [{"hydrogen_bonds_given_to_the_outer_waters": 0, "hydrogen_bonds_taken_from_them": 11, "ωB97M-V_charge_on_them_e": -0.58, "B3LYP-D4_bonds_to_the_centre_Å": {"carboxyl O of C₁₀H₁₂N₂O₈": [2.506, 2.579, 2.649, 2.674], "amine N of C₁₀H₁₂N₂O₈": [2.62, 2.633]}, "ωB97M-V_chemical_potential_less_that_with_no_outer_waters_kJ_per_mol": -39.5}], "the_first_cluster's_B3LYP-D4_atoms_Å": "Pb 0.000 0.000 0.000; O 1.312 0.495 2.277; C 1.035 -0.321 3.211; O 0.986 -0.019 4.426; C 0.662 -1.759 2.846; N 0.740 -2.091 1.419; C 2.119 -2.365 0.994; C 2.301 -2.298 -0.525; O 1.458 -1.646 -1.203; O 3.305 -2.875 -1.021; C -0.136 -3.235 1.081; C -1.598 -2.848 0.921; N -1.821 -1.876 -0.171; C -1.728 -2.513 -1.490; C -1.325 -1.572 -2.622; O -1.142 -0.353 -2.364; O -1.172 -2.092 -3.766; C -3.098 -1.174 0.004; C -3.090 -0.150 1.141; O -4.188 0.355 1.473; O -1.971 0.164 1.656; H 1.282 -2.445 3.451; H -0.374 -1.891 3.188; H 2.461 -3.351 1.357; H 2.791 -1.611 1.428; H -0.057 -4.017 1.857; H 0.233 -3.685 0.151; H -2.191 -3.763 0.742; H -1.972 -2.405 1.852; H -2.679 -3.006 -1.768; H -0.967 -3.303 -1.462; H -3.927 -1.885 0.173; H -3.335 -0.619 -0.915; O -1.373 3.000 -0.146; H -0.668 3.047 0.542; H -2.215 3.045 0.365; O -0.967 3.850 -2.689; H -1.150 3.580 -1.752; H -1.812 4.188 -3.022; O 3.905 -1.087 -3.226; H 3.779 -1.703 -2.475; H 3.079 -1.189 -3.737; O -0.341 -4.794 -3.728; H -0.710 -3.884 -3.762; H 0.612 -4.649 -3.545; O -1.795 0.865 4.279; H -0.883 0.598 4.507; H -1.895 0.600 3.329; O -0.052 1.549 -3.989; H -0.393 2.378 -3.585; H -0.394 0.835 -3.400; O -1.468 -0.127 -5.804; H -1.402 -0.856 -5.149; H -1.018 0.612 -5.343; O 2.395 -4.114 -3.446; H 2.728 -3.753 -2.596; H 2.169 -3.310 -3.964; O 0.446 3.120 1.972; H 0.763 2.212 2.182; H -0.260 3.303 2.630; O -3.613 3.108 1.533; H -3.061 3.294 2.324; H -3.863 2.160 1.618; O -1.786 3.473 3.635; H -1.869 4.072 4.392; H -1.796 2.550 4.008; O 1.489 -1.744 -4.673; H 1.459 -1.634 -5.634; H 0.548 -1.788 -4.390; O 3.507 0.902 0.604; H 3.534 1.867 0.529; H 2.770 0.727 1.227"}], "run_times": ["a search by a learned potential (OrbMol-v2, with a cheap continuum), with single points by B3LYP-D4 in C-PCM water in PySCF, 2 runs (3 to 25 atoms): 18 to 259 s each on 8 vCPUs (AMD EPYC).", "relaxation of the likeliest forms by B3LYP-D4 in C-PCM water, in PySCF, 3 runs (13 to 22 atoms): 160 to 335 s each on 8 vCPUs (AMD EPYC).", "a search by a learned potential (OrbMol-v2, with a cheap continuum), with single points and forces by B3LYP-D4 in C-PCM water in PySCF (22 atoms): 365 s on 8 vCPUs (AMD EPYC).", "relaxation of the likeliest forms by B3LYP-D4 in C-PCM water, in PySCF (3 atoms): 17 s on 4 vCPUs (AMD EPYC).", "vibrations by B3LYP-D4 in C-PCM water, in PySCF, 4 runs (3 to 13 atoms): 5 to 364 s each on 4 vCPUs (AMD EPYC, Intel Xeon).", "def2-TZVPD single points in PySCF, in four functionals in SMD water, and in ωB97M-V also in C-PCM and a vacuum, 8 runs (3 to 22 atoms): 11 to 510 s each on 4 vCPUs (AMD EPYC, Intel Xeon).", "vibrations by B3LYP-D4 in C-PCM water, in PySCF, 2 runs (16 to 19 atoms): 172 to 251 s each on 16 vCPUs (AMD EPYC, Intel Xeon).", "a search for forms with more bound waters by a learned potential (OrbMol-v2, with a cheap continuum), with single points by B3LYP-D4 in C-PCM water in PySCF (22 atoms): 85 s on 8 vCPUs (AMD EPYC).", "a search of outer waters by a learned potential (OrbMol-v2, with a cheap continuum), 11 runs (52 to 72 atoms): 512 to 1,977 s each on 32 vCPUs (AMD EPYC, Intel Xeon).", "relaxation with outer waters by B3LYP-D4 in C-PCM water, in PySCF, 6 runs (52 to 58 atoms): 666 to 1,515 s each on 16 vCPUs (AMD EPYC, Intel Xeon).", "def2-TZVPD single points in PySCF, in three functionals in SMD water, 4 runs (52 to 55 atoms): 645 to 994 s each on 16 vCPUs (AMD EPYC, Intel Xeon).", "def2-TZVPD single points in PySCF, in three functionals in SMD water, 2 runs (58 atoms): 743 to 745 s each on 32 vCPUs (AMD EPYC).", "vibrations with outer waters by B3LYP-D4 in C-PCM water, in PySCF, 25 runs (55 to 72 atoms): 1,753 to 4,772 s each on 32 vCPUs (AMD EPYC, Intel Xeon).", "a search by a learned potential (OrbMol-v2, with a cheap continuum), with single points by B3LYP-D4 in C-PCM water in PySCF (32 atoms): 749 s on 16 vCPUs (AMD EPYC).", "relaxation of the likeliest forms by B3LYP-D4 in C-PCM water, in PySCF, 2 runs (32 to 42 atoms): 1,535 to 1,988 s each on 16 vCPUs (AMD EPYC).", "def2-TZVPD single points in PySCF, in four functionals in SMD water, and in ωB97M-V also in C-PCM and a vacuum, 4 runs (32 atoms): 1,135 to 1,642 s each on 8 vCPUs (AMD EPYC).", "vibrations by B3LYP-D4 in C-PCM water, in PySCF, 2 runs (32 to 33 atoms): 958 to 1,754 s each on 32 vCPUs (AMD EPYC).", "relaxation with outer waters by B3LYP-D4 in C-PCM water, in PySCF, 5 runs (68 to 72 atoms): 1,056 to 4,381 s each on 32 vCPUs (AMD EPYC, Intel Xeon).", "def2-TZVPD single points in PySCF, in three functionals in SMD water, 5 runs (68 to 72 atoms): 1,242 to 1,739 s each on 60 vCPUs (Intel Xeon).", "a search by a learned potential (OrbMol-v2, with a cheap continuum), with single points and forces by B3LYP-D4 in C-PCM water in PySCF (51 atoms): 2,683 s on 16 vCPUs (AMD EPYC).", "def2-TZVPD single points in PySCF, in four functionals in SMD water, and in ωB97M-V also in C-PCM and a vacuum (33 atoms): 902 s on 16 vCPUs (AMD EPYC).", "a search for forms with more bound waters by a learned potential (OrbMol-v2, with a cheap continuum), with single points by B3LYP-D4 in C-PCM water in PySCF (36 atoms): 96 s on 16 vCPUs (AMD EPYC)."]}